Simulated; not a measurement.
{"material": "amorphous SiO₂/largely crystalline HfO₂ with an oxide layer of 50% La and 50% Nb, at 10.9×10¹⁴ cations/cm²", "family": "thinner and thicker dipole layers between amorphous silica and largely crystalline hafnia", "design": {"dopant": "La", "codopant": "Nb", "share": 50, "cations": 12}, "added_cations_1e14_per_cm2": {"La": 5.44, "Nb": 5.44}, "method": "Learned potentials made this structure. NEP89 quenched the two films, and PET-MAD relaxed them, and then, with every mass set to 25 u, melted the middle of the stack at 5000 K, held it at 3200 K for 4.5 ps, cooled it to 1400 K in 9 ps and then to 100 K, and relaxed it. r²SCAN at 500 eV (PAW, Γ point, dipole correction) then relaxed it for up to 12 steps, towards 0.12 eV/Å. Atoms tagged 0 stayed where the potentials put them, and those tagged 2 moved as one body. The undoped stacks' and crystalline oxides' values were calculated beforehand in the DFT code, with the same PAW files. A threshold shift is the vacuum step of a blank, which is the same stack with a layer of HfO₂, less this stack's. The blank's layer has as many cations as this one. What HSE06 adds to the blank is taken from a blank with eight. No cell was tested for whether bonds still join the silica to the hafnia.", "check_against_measurements": "At this dose the method failed its check. With La, Al and Y, mean shifts from the blank were 0.37 V off, where predicting no shift gives 0.29, though the three came out in the measured order. From the stack with no layer, which wasn't the check's zero, they were 0.20 V off. The measured values were interpolated or scaled from other doses, and the other elements and quantities are unchecked at this one. Measured with La alone, in other stacks: −55 mV for each 10¹⁴/cm² (Suarez-Segovia et al., IEEE Electron Device Letters), and −0.35 V from a cap of unknown dose (Sato et al., VLSI Symposium 2008). No measured shift was compared for Nb.", "limits": "There is no silicon channel, gate metal or fixed charge, and the layer was put at the interface by hand. The potentials have no explicit long-range electrostatics. PET-MAD's energies favour large dipoles more than r²SCAN's do, so it probably exaggerates differences between layers. The slab's free faces can set its gap. The melt's height is fixed by an assumed volume for each oxide, which the added thickness mostly repeats.", "note": "This is one small glass. Its step scatters from glass to glass by 0.6 to 1.2 V, depending on the layer, so only the mean of many is a prediction. A state's shares are as the DFT code divides it among the atoms, and another division would give other shares.", "zero_of_the_shifts": "The blank only adds HfO₂ to HfO₂, which should shift nothing, yet its vacuum step lies 0.41 ± 0.05 V from that of the stack with no layer, for an unknown cause. So the zero of these shifts is unsure by about that much, and those from the blank were mostly more negative than the measured ones.", "threshold_shift_of_all_cells_V": {"mean": -0.447, "standard_error": 0.075, "cells": 128, "mean_from_the_stack_with_no_layer": -0.037}, "r2SCAN": {"vacuum_step_hafnia_less_silica_eV": -3.014, "slab_gap_eV": 1.908, "highest_filled_state_shares": {"Si": 0.04, "O": 0.95, "Hf": 0.0, "La": 0.01, "Nb": 0.0}, "lowest_empty_state_shares": {"Si": 0.0, "O": 0.33, "Hf": 0.02, "La": 0.05, "Nb": 0.6}, "threshold_shift_V": 1.021, "largest_force_left_eV_per_angstrom": 0.204, "dopants": {"La": {"effective_coordination_number": 5.97, "oxygen_bond_angstrom": 2.45, "share_of_its_oxygens_on_Si": 0.34, "share_of_its_oxygens_on_Hf": 0.34}, "Nb": {"effective_coordination_number": 4.77, "oxygen_bond_angstrom": 1.921, "share_of_its_oxygens_on_Si": 0.1, "share_of_its_oxygens_on_Hf": 0.55}}, "Si_O_Si_bridges": 43, "oxygens_on_one_Si": 10, "O_O_bonds": 0}, "structure_from_the_learned_potentials": {"cell_angstrom": [10.5, 10.5, 31.0], "elements": "Si Si Si O O Si O Si O O O O O Si O Si O Si O O O Si O O Si O O O O O Si Si Si O Si Si O Si O O O O Si O Si O O O O O Si Si O O O Si Si O O O Si O O Si O O O O O O O O O O Hf O Hf Hf Hf O O Hf O O O O O O Hf Hf O Hf Hf O O Hf Hf O O Hf Hf Hf O O O Hf O Hf O Hf Hf O O O O O Hf O O Hf O O O O O O O O O O Hf O O O O O Hf O O Hf O O O Hf O La O Nb La O O O O Nb Nb La O La O O O O O O O Nb O O O O Nb O O Nb O O La O La O", "tags": "011111111000010101011101111100100011001111100111110000000001000010010111211122221121122112212122121221212111221211121122111121211211222121222221111111111111111111111111111111111111", "positions_angstrom": [[6.223, 4.49, 6.446], [5.501, 4.264, 9.355], [8.932, 2.391, 10.82], [5.105, 5.803, 15.196], [1.146, 3.015, 17.11], [2.544, 4.408, 9.998], [1.221, 4.793, 9.129], [2.025, 6.564, 12.131], [1.469, 6.598, 13.634], [4.187, 0.811, 5.795], [7.568, 8.087, 5.897], [6.368, 3.982, 7.974], [7.666, 4.291, 5.698], [4.088, 8.576, 11.393], [9.73, 7.758, 7.378], [3.267, 1.767, 11.349], [4.166, 2.169, 7.989], [6.521, 10.058, 12.286], [9.373, 4.705, 7.632], [8.03, 3.055, 11.927], [4.958, 9.564, 12.318], [0.55, 0.413, 12.126], [4.89, 8.663, 6.25], [0.1, 4.43, 14.81], [7.7, 7.338, 12.323], [6.28, 5.605, 9.84], [7.67, 7.458, 10.731], [6.888, 10.176, 10.727], [3.679, 10.112, 8.089], [10.27, 10.38, 7.106], [7.465, 0.142, 9.282], [9.988, 9.17, 8.12], [6.169, 7.696, 6.706], [6.127, 0.39, 8.271], [6.371, 7.172, 9.771], [6.077, 6.915, 14.556], [9.416, 6.224, 5.349], [9.2, 7.764, 5.843], [9.67, 3.556, 9.995], [3.912, 4.733, 9.164], [3.645, 7.94, 17.271], [1.166, 7.267, 10.926], [1.325, 8.762, 10.31], [8.571, 9.499, 8.797], [10.389, 3.931, 8.645], [5.042, 7.792, 10.41], [8.264, 1.502, 9.609], [5.634, 3.21, 10.52], [2.864, 9.167, 10.543], [6.757, 0.712, 13.353], [9.216, 4.729, 6.002], [3.746, 9.859, 6.469], [6.428, 7.874, 8.33], [5.076, 3.48, 5.84], [2.205, 9.547, 5.928], [0.645, 10.102, 5.772], [0.906, 2.618, 6.103], [0.977, 9.071, 8.74], [0.717, 1.18, 5.301], [2.09, 0.819, 11.981], [3.995, 2.358, 6.369], [5.842, 6.102, 6.408], [2.51, 2.918, 5.977], [4.596, 0.791, 8.752], [4.227, 0.9, 10.31], [0.59, 2.769, 7.723], [10.373, 3.712, 5.426], [0.278, 9.631, 11.177], [10.183, 8.895, 5.077], [8.973, 6.548, 12.968], [4.058, 2.3, 12.616], [5.446, 8.381, 14.808], [9.642, 4.663, 24.1], [4.815, 10.355, 18.057], [7.82, 4.863, 20.633], [4.398, 8.519, 22.231], [0.893, 0.528, 24.393], [6.142, 8.437, 25.49], [2.638, 3.19, 25.493], [6.142, 9.911, 24.101], [0.977, 8.007, 18.546], [9.671, 2.086, 21.774], [6.142, 1.938, 23.908], [0.816, 0.731, 22.303], [2.196, 0.611, 19.958], [4.39, 1.894, 25.866], [0.892, 1.899, 25.866], [4.411, 1.15, 22.199], [6.255, 2.049, 21.794], [9.642, 3.192, 25.493], [2.643, 9.913, 24.107], [9.673, 7.566, 21.876], [6.139, 3.189, 25.492], [7.88, 0.753, 22.14], [0.892, 7.147, 25.866], [9.645, 8.441, 25.495], [2.542, 6.718, 18.417], [2.642, 1.941, 23.907], [7.975, 8.662, 21.886], [4.392, 0.527, 24.392], [4.39, 5.775, 24.386], [7.802, 10.111, 20.229], [6.145, 7.187, 23.904], [4.265, 5.912, 22.178], [7.888, 1.894, 25.864], [9.628, 6.885, 18.458], [6.115, 6.182, 20.425], [0.642, 9.788, 19.646], [7.893, 7.144, 25.859], [0.891, 5.78, 24.39], [6.155, 7.642, 21.831], [0.888, 4.341, 25.919], [0.553, 0.171, 17.805], [4.542, 2.546, 17.984], [4.252, 5.398, 18.648], [4.39, 4.335, 25.914], [0.771, 4.786, 20.689], [0.818, 6.04, 22.299], [9.648, 1.943, 23.909], [2.643, 8.439, 25.493], [0.964, 8.532, 21.373], [7.964, 3.289, 21.997], [5.936, 3.747, 20.638], [6.324, 7.683, 17.677], [7.89, 4.336, 25.915], [7.957, 6.096, 22.246], [9.644, 9.913, 24.106], [6.131, 8.933, 20.166], [9.666, 0.719, 20.167], [6.141, 4.66, 24.101], [2.792, 7.521, 21.79], [6.155, 1.17, 16.139], [4.393, 7.142, 25.859], [2.641, 7.19, 23.906], [9.653, 7.193, 23.907], [6.431, 1.173, 20.023], [7.891, 5.775, 24.388], [2.466, 5.912, 20.374], [2.639, 4.663, 24.104], [7.892, 0.525, 24.393], [4.394, 9.584, 25.918], [7.891, 9.585, 25.918], [0.894, 9.589, 25.923], [2.521, 1.715, 21.693], [0.734, 5.379, 18.512], [9.449, 1.991, 17.978], [8.074, 5.626, 18.662], [0.862, 4.742, 16.489], [7.357, 9.902, 15.39], [9.393, 1.038, 15.842], [9.244, 8.619, 19.604], [10.047, 1.54, 11.636], [3.273, 3.421, 20.733], [6.146, 1.59, 17.922], [9.019, 5.624, 14.646], [6.255, 5.233, 17.195], [7.554, 6.898, 15.325], [3.066, 7.839, 14.937], [7.556, 8.867, 12.908], [9.772, 6.003, 16.533], [9.711, 6.162, 20.414], [3.389, 7.529, 12.445], [9.606, 3.56, 20.136], [2.336, 5.842, 16.442], [2.551, 5.2, 11.45], [5.026, 8.591, 18.552], [2.148, 10.044, 15.753], [2.482, 2.85, 10.425], [0.263, 10.44, 13.669], [6.397, 6.55, 12.973], [0.226, 10.241, 15.565], [7.32, 3.074, 17.889], [3.563, 7.992, 19.788], [4.403, 4.915, 20.479], [9.747, 8.766, 15.86], [0.949, 3.182, 21.844], [6.055, 3.204, 12.803], [7.758, 0.191, 18.176], [2.803, 1.086, 17.547], [7.814, 4.36, 14.797]]}, "structure_after_r2SCAN": {"cell_angstrom": [10.5, 10.5, 31.0], "elements": "Si Si Si O O Si O Si O O O O O Si O Si O Si O O O Si O O Si O O O O O Si Si Si O Si Si O Si O O O O Si O Si O O O O O Si Si O O O Si Si O O O Si O O Si O O O O O O O O O O Hf O Hf Hf Hf O O Hf O O O O O O Hf Hf O Hf Hf O O Hf Hf O O Hf Hf Hf O O O Hf O Hf O Hf Hf O O O O O Hf O O Hf O O O O O O O O O O Hf O O O O O Hf O O Hf O O O Hf O La O Nb La O O O O Nb Nb La O La O O O O O O O Nb O O O O Nb O O Nb O O La O La O", "tags": "011111111000010101011101111100100011001111100111110000000001000010010111211122221121122112212122121221212111221211121122111121211211222121222221111111111111111111111111111111111111", "positions_angstrom": [[6.223, 4.49, 6.446], [5.493, 4.225, 9.348], [8.923, 2.39, 10.864], [4.831, 6.046, 15.002], [0.946, 3.298, 16.982], [2.514, 4.33, 9.975], [1.22, 4.795, 9.108], [1.987, 6.484, 12.045], [1.41, 6.589, 13.537], [4.187, 0.811, 5.795], [7.568, 8.087, 5.897], [6.368, 3.982, 7.974], [7.666, 4.291, 5.698], [4.044, 8.517, 11.305], [9.73, 7.758, 7.378], [3.152, 1.692, 11.34], [4.166, 2.169, 7.989], [6.452, 10.026, 12.23], [9.373, 4.705, 7.632], [8.058, 3.155, 11.948], [4.902, 9.501, 12.241], [0.432, 0.286, 12.159], [4.89, 8.663, 6.25], [-0.152, 4.383, 14.618], [7.63, 7.372, 12.235], [6.249, 5.568, 9.87], [7.633, 7.486, 10.653], [6.837, 10.149, 10.689], [3.679, 10.112, 8.089], [10.27, 10.38, 7.106], [7.463, 0.142, 9.273], [9.988, 9.17, 8.12], [6.169, 7.696, 6.706], [6.127, 0.39, 8.271], [6.33, 7.132, 9.731], [5.916, 7.054, 14.371], [9.416, 6.224, 5.349], [9.2, 7.764, 5.843], [9.746, 3.483, 10.019], [3.899, 4.667, 9.183], [3.46, 8.224, 17.017], [1.16, 7.19, 10.831], [1.283, 8.712, 10.289], [8.571, 9.499, 8.797], [10.389, 3.931, 8.645], [4.967, 7.746, 10.301], [8.224, 1.506, 9.668], [5.64, 3.131, 10.476], [2.798, 9.165, 10.556], [6.618, 0.704, 13.283], [9.216, 4.729, 6.002], [3.746, 9.859, 6.469], [6.428, 7.874, 8.33], [5.076, 3.48, 5.84], [2.205, 9.547, 5.928], [0.645, 10.102, 5.772], [0.906, 2.618, 6.103], [0.977, 9.071, 8.74], [0.717, 1.18, 5.301], [1.963, 0.758, 12.018], [3.995, 2.358, 6.369], [5.842, 6.102, 6.408], [2.51, 2.918, 5.977], [4.596, 0.791, 8.752], [4.165, 0.871, 10.31], [0.59, 2.769, 7.723], [10.373, 3.712, 5.426], [0.206, 9.524, 11.179], [10.183, 8.895, 5.077], [8.847, 6.498, 12.861], [3.926, 2.262, 12.605], [5.344, 8.539, 14.641], [9.379, 4.959, 23.758], [4.595, 10.698, 17.714], [7.596, 5.165, 20.204], [4.161, 8.824, 21.942], [0.63, 0.824, 24.051], [5.879, 8.732, 25.148], [2.375, 3.486, 25.15], [5.879, 10.206, 23.758], [0.792, 8.323, 18.368], [9.43, 2.426, 21.421], [5.878, 2.234, 23.565], [0.564, 1.028, 21.948], [2.005, 0.908, 19.646], [4.127, 2.189, 25.523], [0.629, 2.194, 25.523], [4.159, 1.448, 21.896], [6.004, 2.364, 21.468], [9.378, 3.488, 25.15], [2.38, 10.209, 23.764], [9.401, 7.836, 21.499], [5.876, 3.484, 25.15], [7.622, 1.058, 21.829], [0.629, 7.442, 25.524], [9.382, 8.737, 25.152], [2.32, 7.006, 18.14], [2.379, 2.236, 23.565], [7.698, 8.937, 21.606], [4.128, 0.822, 24.05], [4.126, 6.07, 24.043], [7.561, 10.398, 19.967], [5.882, 7.482, 23.561], [4.065, 6.228, 21.856], [7.624, 2.189, 25.521], [9.409, 7.317, 17.961], [5.87, 6.47, 20.014], [0.407, 10.104, 19.459], [7.63, 7.439, 25.517], [0.628, 6.075, 24.047], [5.894, 7.902, 21.479], [0.625, 4.636, 25.576], [0.318, 0.439, 17.587], [4.328, 2.897, 17.56], [3.981, 5.646, 18.336], [4.127, 4.63, 25.571], [0.482, 5.127, 20.306], [0.507, 6.314, 21.964], [9.385, 2.238, 23.566], [2.379, 8.734, 25.15], [0.736, 8.83, 21.126], [7.728, 3.594, 21.622], [5.689, 4.053, 20.336], [6.164, 8.159, 17.342], [7.627, 4.632, 25.572], [7.689, 6.364, 21.878], [9.381, 10.209, 23.763], [5.888, 9.231, 19.874], [9.409, 1.061, 19.855], [5.878, 4.956, 23.758], [2.567, 7.84, 21.464], [6.183, 1.592, 15.921], [4.13, 7.437, 25.517], [2.377, 7.486, 23.563], [9.389, 7.488, 23.564], [6.134, 1.43, 19.741], [7.627, 6.071, 24.046], [2.224, 6.185, 20.093], [2.375, 4.958, 23.761], [7.628, 0.82, 24.05], [4.131, 9.879, 25.575], [7.627, 9.881, 25.576], [0.631, 9.884, 25.58], [2.287, 2.024, 21.362], [0.524, 5.72, 18.158], [9.19, 2.243, 17.63], [7.869, 6.041, 18.254], [0.724, 4.97, 16.194], [7.097, 10.031, 15.405], [9.256, 1.046, 15.579], [9.039, 8.958, 19.394], [9.908, 1.424, 11.741], [3.09, 3.681, 20.418], [5.905, 1.918, 17.694], [8.743, 5.486, 14.467], [6.021, 5.426, 16.931], [7.356, 6.888, 15.179], [2.944, 8.001, 14.68], [7.523, 8.883, 12.87], [9.605, 6.094, 16.181], [9.447, 6.484, 20.027], [3.367, 7.432, 12.333], [9.362, 3.872, 19.763], [2.173, 6.114, 16.183], [2.503, 5.092, 11.442], [4.814, 8.928, 18.243], [1.916, 10.19, 15.685], [2.392, 2.77, 10.388], [0.129, 10.178, 13.677], [6.264, 6.645, 12.821], [0.007, 10.179, 15.601], [7.101, 3.395, 17.893], [3.395, 8.226, 19.517], [4.158, 5.211, 20.156], [9.446, 8.768, 16.318], [0.716, 3.489, 21.45], [5.993, 3.09, 12.741], [7.524, 0.46, 17.921], [2.544, 1.411, 17.267], [7.444, 4.312, 14.794]]}, "run_times": ["melt and quench of 2 cells with the learned potential PET-MAD, 64 runs (180 atoms): 2,250 to 5,180 s each on 4 vCPUs (AMD EPYC, Intel Xeon).", "r²SCAN relaxation, 128 runs (180 atoms): 137 to 967 s each on 16 vCPUs (AMD EPYC, Intel Xeon).", "HSE06 single point, 4 runs (180 atoms): 591 to 1,078 s each on 16 vCPUs (AMD EPYC, Intel Xeon)."]}